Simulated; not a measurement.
{"formula": "CaGaB3O7", "space_group": "Cmme", "property": "electric field gradients and quadrupole couplings", "method": {"name": "r²SCAN", "program": "dft", "known_error": "In our tests on 74 crystals, 83 quadrupole couplings of various elements lay typically 10% from the measured ones, and within 25% four times in five, though small ones can be far off."}, "notes": ["The gradients are for atoms at rest. Vzz is the tensor's principal value of largest size. A coupling is the size of eQVzz/h, for the isotope's tabulated quadrupole moment Q (Stone, IAEA, INDC(NDS)-0833, 2021). A site's number counts its element's sites in the structure's order.", "The remaining notes are on the crystal's structure and ground state.", "The gap in r²SCAN is typically 20 to 30% too narrow, by our tests."], "caution": "Some of these results are doubtful; see the notes after them.", "values": {"sites": {"Ca": {"Vzz_1e21_V_per_m2": -2.96, "asymmetry": 0.95, "isotope": "43Ca", "quadrupole_coupling_size_MHz": 2.92, "highest_NQR_line_MHz": 0.565}, "Ga": {"Vzz_1e21_V_per_m2": -9.35, "asymmetry": 0.72, "Vzz_axis": "towards a neighbouring O", "isotope": "69Ga", "quadrupole_coupling_size_MHz": 38.7, "highest_NQR_line_MHz": 20.9}, "B1": {"Vzz_1e21_V_per_m2": 0.151, "asymmetry": 0.47, "isotope": "11B", "quadrupole_coupling_size_MHz": 0.148, "highest_NQR_line_MHz": 0.077}, "B2": {"Vzz_1e21_V_per_m2": -0.88, "asymmetry": 0.75, "isotope": "11B", "quadrupole_coupling_size_MHz": 0.867, "highest_NQR_line_MHz": 0.473}, "O1": {"Vzz_1e21_V_per_m2": 9.55, "asymmetry": 0.14, "isotope": "17O", "quadrupole_coupling_size_MHz": 5.91, "highest_NQR_line_MHz": 1.77}, "O2": {"Vzz_1e21_V_per_m2": 7.78, "asymmetry": 0.3, "isotope": "17O", "quadrupole_coupling_size_MHz": 4.82, "highest_NQR_line_MHz": 1.42}, "O3": {"Vzz_1e21_V_per_m2": -7.3, "asymmetry": 0.8, "isotope": "17O", "quadrupole_coupling_size_MHz": 4.52, "highest_NQR_line_MHz": 1.24}}}, "structure": {"cell": {"a": 7.968, "b": 11.806, "c": 4.464}, "sites": [["Ca", "4e", 0.25, 0.25, 0], ["Ga", "4c", 0, 0, 0], ["B", "4b", 0.25, 0, 0.5], ["B", "8m", 0, 0.1379, 0.4599], ["O", "4g", 0, 0.25, 0.3296], ["O", "8m", 0, 0.1356, 0.7735], ["O", "16o", 0.1478, 0.0748, 0.3085]], "relaxed_in": "r²SCAN", "starting_structure": "a guess, made by putting other elements into another crystal's structure, and relaxing or resizing it with learned potentials"}, "ground_state": {"method": "r²SCAN", "program": "dft", "energy_above_hull_meV_per_atom": 4, "magnetic_order": "none"}, "notes_on_the_results": {"notes": ["By Löwdin's projections, Ga's p orbital along the axis of Vzz holds 0.44 electrons, and the two across it 0.40 each on average. These counts move charge from anions to cations, so they compare only between sites with like neighbours, and to about 0.03 electron. In our tests an imbalance of under 0.2 electron followed the gradient poorly.", "Where the asymmetry is near 1, Vzz's sign and axis say little."]}, "run_times": {"this_property": ["r²SCAN single point with electric field gradients (24 atoms, 224 k-points): 8 s on 16 vCPUs (AMD EPYC).", "r²SCAN single point (24 atoms, 224 k-points): 17 s on 16 vCPUs (AMD EPYC).", "Together these used 6.7 vCPU-minutes."]}}